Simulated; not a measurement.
{"formula": "Be2TeSe", "space_group": "I-42d", "property": "point defect", "of": {"defect": "N on Se's site"}, "method": {"name": "HSE06 supercell at one k-point, with the atoms held where r²SCAN left them after a search in PBEsol, and corrected for its size", "program": "VASP 6.6.1, with our DFT code for the band gap and the permittivities, and pydefect 0.10.1 for the correction"}, "notes": ["Charges from +1 to −1 were calculated, in a supercell of 48 atoms whose images lie 10.1 Å apart. There, at one mean-value k-point, away from Γ, VASP relaxed eight defect structures with PBEsol, and then, with r²SCAN, the best at each charge that the defect held. A relaxation stops, often at its first step in the second functional, once it is predicted to gain under 4 meV more in the first or 8 meV in the second, and that gain is counted. One that runs out of steps may have up to 50 meV left. The size correction (after Kumagai and Oba) uses a static permittivity of 8.0.", "Only the nearest neighbours are listed, so longer bonds may be left out.", "The remaining notes are on the crystal's structure and ground state.", "The gap in r²SCAN is typically 20 to 30% too narrow, by our tests.", "With spin–orbit coupling a gap in r²SCAN is usually too narrow, so it needn't be nearer the real one than the gap without."], "caution": "Some of these results are doubtful; see the notes after them.", "values": {"host_band_gap_eV": 2.95, "stable_charges": [0, -1], "transition_levels": [{"charges": "0/-1", "above_valence_band_eV": 0.1, "below_conduction_band_eV": 2.86, "kind": "shallow acceptor"}]}, "structure": {"cell": {"a": 5.412, "c": 10.811}, "sites": [["Be", "8d", 0.2779, 0.25, 0.125], ["Te", "4a", 0, 0, 0], ["Se", "4b", 0, 0, 0.5]], "relaxed_in": "r²SCAN", "starting_structure": "a calculated one from the Alexandria database"}, "ground_state": {"method": "r²SCAN", "program": "our DFT code", "energy_above_hull_meV_per_atom": 28, "magnetic_order": "none"}, "notes_on_the_results": {"notes": ["VASP then ran HSE06 on two of the defect's structures and on the perfect cell, with the atoms held. Those are the states that were stable in r²SCAN or might become so, and the hybrid hasn't tested any other charge. The valence-band top is the perfect cell's highest level, moved by r²SCAN's step from its k-point to the true top, and the gap of 3.0 eV is HSE06's by our DFT code. These values leave out spin–orbit coupling, which narrows the ground state's gap by 0.19 eV.", "As the Fermi level rises through the gap, the defect's charge goes from 0 to −1. (0/−1) is shallow: no deeper state of its hole was found, and a hydrogen-like model with a calculated band mass of 0.45 free-electron masses binds it by roughly 0.096 eV. No positive state was found to be stable in the gap.", "Counting from the valence-band top, the study from r²SCAN's energies, in the same gap, has (0/−1) shallow, about 0.096 eV from the valence-band top by a hydrogen-like model.", "At a charge of −1, it has 4 Be at 1.70 Å, where Se had 4 Be at 2.26 Å.", "In HSE06 some of the charge is in a band at a charge of 0, so that state is left out.", "These further numbers aren't settled. A state at a charge of 0 isn't counted, since some of the charge is in a band. If it is counted, then by HSE06's own states, at 0 and −1, (0/−1) lies 0.23 eV above the valence-band top. The energy of so spread a hole depends on the cell. At its one k-point, the perfect crystal's highest filled level lies 0.22 eV below the valence-band top, and the hole gains up to 0.14 eV by exchange with itself.", "A shallow level's depth isn't the hybrid's own, since the model takes its mass and permittivity from the study in r²SCAN. HSE06 often makes so wide a gap too narrow, by a few tenths of an eV or, in the widest, by over 2 eV, so levels may lie further from one edge or both than is given, and one just inside the true gap may be missed."], "on_the_method": {"known_error": "Only two deep acceptors' levels were checked, which were 0.06 and 0.13 eV deeper than measured."}}, "run_times": {"this_property": ["Our DFT code, r²SCAN single point (8 atoms, 75 k-points): 6 s on 4 vCPUs (Intel Xeon Platinum 8375C).", "Our DFT code, HSE06 single point with band energies (8 atoms, 75 k-points, bands at 1 k-point): 41 s on 16 vCPUs (AMD EPYC).", "Our DFT code, r²SCAN single point with band energies (8 atoms, 147 k-points, bands at 4 k-points): 9 s on 4 vCPUs (AMD EPYC).", "Our DFT code, r²SCAN DFPT Γ-point phonons, permittivity and Born charges with their ground state (8 atoms, 5×5×5 k-mesh, further k-points of its own for the field's response): 16 s on 16 vCPUs (AMD EPYC).", "pydefect, finite-size charge corrections, 8 runs: 2 to 3 s each on 4 vCPUs (AMD EPYC), summing to 17 s.", "Its runs, timed or not, include those on the perfect crystal, and the semilocal search for the defect's structures."]}}